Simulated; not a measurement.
{"subject": "InN with Te on 1.39% of the N sites (4.5×10²⁰ cm⁻³)", "series": ["Dopants on 1.39% of the N sites of InN (4.5×10²⁰ cm⁻³)", "Te on N in InN"], "host": {"name": "InN", "space_group": "P6_3mc", "conventional_vectors_ang": {"a": [1.774, 3.072, 0.0], "b": [1.774, -3.072, 0.0], "c": [0.0, 0.0, -5.722]}, "about": "Its lattice was relaxed beforehand in our DFT code, with r²SCAN.", "conduction_edge_at": "Γ", "valence_edge_at": "Γ"}, "cell": {"about": "One neutral dopant in a periodic cell with the undoped lattice, so the dopants form an ordered array, all of them substitutional, with no pairs, clusters or compensating defects. It doesn't show whether so much can be dissolved, or how much of it would be active in a real sample. In particular, one neutral dopant can't form a negative DX centre by taking another's electron.", "formula": "In72N71Te", "nearest_dopants_apart_ang": 12.3, "vectors_ang": [[0.0, 12.289, 0.0], [-10.642, 6.144, 0.0], [0.0, 0.0, 17.166]]}, "structure": {"method": "r²SCAN in VASP 6.6.1 (our patched build), on a k-mesh of 3×3×3, through Γ, with our own optimiser. PBEsol first relaxed 6 starts with no symmetry in a cell of 72 atoms: the dopant on its site, with its neighbours moved out or in, with a bond broken in either of two ways, and shaken. r²SCAN then relaxed the lowest few there, each with the symmetry that it nearly had, and the best once more with no symmetry and a bond stretched. The lowest, and up to three others that might be lower at this concentration, were then relaxed in this cell. A form with less symmetry is taken only if it's lower by about 0.03 eV. In r²SCAN, a dopant whose valence differs from the replaced atom's began with a moment, and unless one is given lost it, or was lower without it. A hybrid's own relaxation, which wasn't run, might trap a carrier that this leaves free.", "site": "N site, beside 4 In", "point_group": "3m", "keeps_the_site's_symmetry": true, "dopant's_move_ang": 0.1, "bonds_ang": ["In 2.685", "In 2.685", "In 2.685", "In 2.720"], "the_replaced_atom's_bonds_ang": ["In 2.161", "In 2.161", "In 2.161", "In 2.171"], "atoms_near_the_dopant_ang": ["Te 0.000 0.000 0.000", "In 0.000 2.503 0.974", "In -2.167 -1.251 0.974", "In 2.167 -1.251 0.974", "In 0.000 0.000 -2.720", "N 0.000 2.127 -2.894", "N -1.842 -1.064 -2.894", "N 1.842 -1.064 -2.894", "In 0.000 0.000 3.619", "N -1.818 3.169 0.095", "N 3.654 -0.010 0.095", "N 1.818 3.169 0.095", "N -1.835 -3.159 0.095", "N -3.654 -0.010 0.095", "N 1.835 -3.159 0.095", "N 0.000 2.105 3.070", "N -1.823 -1.053 3.070", "N 1.823 -1.053 3.070", "In -1.761 3.078 -2.082", "In 3.546 -0.014 -2.082", "In 1.761 3.078 -2.082", "In -1.785 -3.064 -2.082", "In -3.546 -0.014 -2.082", "In 1.785 -3.064 -2.082", "In 3.520 2.032 0.805", "In 0.000 -4.065 0.805", "In -3.520 2.032 0.805"]}, "lattice_strain": {"method": "r²SCAN in VASP 6.6.1 (our patched build): the doped cell's stress, less the undoped cell's and corrected for the plane waves' cutoff and the forces left on its atoms, over the host's stiffness. This is the strain that would free the cell, to first order, averaged over the dopant's orientations. It includes the free carriers' own effect. The bands below are at the undoped lattice, and the gap's further change is the undoped host's under this strain, in r²SCAN.", "known_error": "Against measured lattices, for 17 dopants in Si, Ge, diamond, GaAs, GaSb and two oxides, the median error in the strain over the dopants' density was 0.25 Å³, or 9%, with every sign right, which passed our check. In those oxides, Nb's in SrTiO₃ was 1% too large, and Sn's in In₂O₃ 37% too small. It has no layered host.", "mean_linear_strain_percent": 0.428, "by_axis_percent": {"across c": 0.395, "along c": 0.493}, "linear_strain_over_the_dopants'_density_ang3": 9.6}, "bands": {"method": "Each method is a self-consistent run in VASP 6.6.1 (our patched build) on the structure above, with a Gaussian smearing of 0.08 eV and no spin–orbit coupling. Our own script unfolds its orbitals by projecting them on the host's Bloch states. A doped cell's band edge is where most of the weight of the host's edge state has gone, so the dopant's own states may lie in the gap beyond it. Where the dopant splits degenerate states, an edge or valley is the mean of those that fold onto one k-point of the cell. Changes are from the same cell with no dopant, and an edge's own shift is against the mean potential at the cores of the host's atoms beyond the dopant's neighbours. A share on an atom is that of the weight within all the atoms' spheres. Carriers count as free where over half of their orbital (or 35%, if that gives a whole number of them) lies on the host's few states nearest the edge, or nearly all on its nearest dozen, and the edge itself holds some. Two filled orbitals that share one such state evenly count as one. The plane waves reach 430 eV, with the PAW files In_d_GW, N_GW and Te_GW. The undoped host's Fermi surface for that many carriers comes from fine k-meshes of its primitive cell, in the same method, at 0 K, and gives the rigid bands' values. The unfolded band's shift and slope at one pair of k-points then give the values with the dopant, and those with the same carriers in a uniform background in its place. Those points lie away from the array's Bragg planes, on HSE06's surface for the nearest of 0.5, 1, 2 or 3 carriers in the cell. An ordered array also slows an orbital just by mixing in the host's states that it folds nearby, as a random alloy wouldn't. So the slope is divided by that which the same mixture of up to 14 of the nearest would have in the rigid bands. The Fermi level and the edges keep the array's repulsion between those states, except among nearly level ones, whose mean is taken. The optical mass is ne²/ε₀ωp², with ωp unscreened, so a measured plasma edge lies lower by about √ε∞. It has no enhancement by phonons. None of these functionals has the carriers' dynamical screening, which narrows a real doped crystal's gap, and only the hybrid has part of their exchange. The absorption edge is the lowest vertical transition that the carriers don't block, whether or not it's allowed, with no excitons or band tails. The band that holds no carriers is taken to shift as its edge does. The array folds host states near the conduction edge onto each other, and the dopant's self-consistent potential mixes them. The scattering potential is the root-mean-square matrix element between those that first become nearly level, about 0.90 eV from the edge and 0.37 Å⁻¹ apart, times the cell's volume. Where a second band is nearly level at the same wavevector, the mean includes the element with it too, which may be zero by symmetry. In the Born approximation the rate of scattering between them goes as its square. It isn't a mobility, and says nothing of scattering between other states. It's left out where the dopant mixes them strongly with further levels.", "known_error": "The masses missed our check against measured plasma energies: for 10 pairs of host and dopant, HSE06's median error was 32%, and the meta-GGAs' 19 to 34%. In HSE06, Mo in In₂O₃ got no mass, and counts as a miss. P in Ge was within 1%, Sn in In₂O₃ about 10% too light, C in GaAs 45% too heavy, and Nb in SrTiO₃ 65% too light. Two labs' masses for Al in ZnO themselves differ by a factor of 1.8. The rise of the absorption edge, or of the Fermi level over the valence edge, missed our check: for 10 donors in oxides and GaN, HSE06's was always above the measured one, by a median of 0.24 eV, or 82%, and the meta-GGAs' by 0.23 to 0.29 eV. It had the right order in 39 of the 41 pairs of one lab's samples that differ by over 0.05 eV. The gap's narrowing by carriers missed our check: for Si in β-Ga₂O₃ and Zn in GaAs, HSE06 gave only about 12% of that inferred from measurements, and the meta-GGAs about 5%. In our tests on F in ZnO and Al in Si, a cutoff of 620 eV with finer grids moved the meta-GGAs' change of gap, Fermi level and mass by at most 1%. For Al in 54 atoms of Si, a finer k-mesh moved HSE06's by 3%, 1% and under 1%. The array's shape matters. For 147 dopants in two shapes of cell, scaled to one concentration, r²SCAN's change of gap differed by a median of 0.012 eV (28% of it), and for one in ten by over 0.04 eV, or more than its own size. Between two shapes of cell, for 120 donors and acceptors in r²SCAN, the dopant's effect on the Fermi level differed by a median of 0.006 eV (2% of its depth), and for one in ten by over 0.04 eV (9%). Its effect on the mass differed by under 4% of the mass for nine in ten.", "r²SCAN, a meta-GGA": {"k_mesh": "3×3×3, through Γ", "spin": "It was run without spin.", "outcome": "Each dopant gives 1 free electron to the host's conduction band, or 4.5×10²⁰ cm⁻³.", "undoped_gap_eV": 0.068, "conduction_edge": {"note": "It isn't well defined, since this method nearly closes the host's gap, so that it mixes with a valence state of the same symmetry."}, "valence_edge": {"shift_eV": -0.004, "weight_kept_percent": 97, "on_the_dopant_percent": 1.4}, "free_electrons": {"with_the_dopant": {"fermi_level_above_the_valence_edge_eV": 1.32, "absorption_edge's_rise_eV": 1.351, "optical_mass_in_electron_masses": 0.334, "unscreened_plasma_energy_eV": 1.36}, "undoped_in_a_uniform_background": {"fermi_level_above_the_conduction_edge_eV": 1.255, "absorption_edge's_rise_eV": 1.346, "optical_mass_in_electron_masses": 0.333, "unscreened_plasma_energy_eV": 1.36}, "undoped_with_rigid_bands": {"fermi_level_above_the_conduction_edge_eV": 1.253, "absorption_edge's_rise_eV": 1.353, "optical_mass_in_electron_masses": 0.333, "optical_mass_by_axis": {"across c": 0.344, "along c": 0.314}, "unscreened_plasma_energy_eV": 1.36, "states_at_the_fermi_level_per_eV_cm3": 1.1e+21}, "rigid_bands'_change_with_spin_orbit_coupling": {"fermi_level's_depth_eV": -0.003, "optical_mass_percent": 0}}, "band_at_the_fermi_surface": {"slope_over_the_undoped_band's": 1.0, "with_only_the_seven_nearest_put_down_to_the_array": 1.0, "with_the_array's_own_slowing": 0.99, "weight_kept_percent": 97, "on_the_dopant_percent": 0.8, "mostly_in_its_shell": "p", "on_the_replaced_atom_when_undoped_percent": 0.8}}, "TASK, a meta-GGA made for band gaps": {"k_mesh": "3×3×3, through Γ", "spin": "It was run without spin.", "outcome": "Each dopant gives 1 free electron to the host's conduction band, or 4.5×10²⁰ cm⁻³.", "undoped_gap_eV": 0.585, "gap_change_eV": -0.011, "conduction_edge": {"shift_eV": -0.015, "weight_kept_percent": 98, "on_the_dopant_percent": 0.5}, "valence_edge": {"shift_eV": -0.004, "weight_kept_percent": 97, "on_the_dopant_percent": 1.3}, "free_electrons": {"with_the_dopant": {"fermi_level_above_the_conduction_edge_eV": 1.171, "fermi_level_above_the_valence_edge_eV": 1.746, "absorption_edge's_rise_eV": 1.263, "optical_mass_in_electron_masses": 0.308, "unscreened_plasma_energy_eV": 1.41}, "undoped_in_a_uniform_background": {"gap_change_eV": -0.024, "fermi_level_above_the_conduction_edge_eV": 1.181, "absorption_edge's_rise_eV": 1.259, "optical_mass_in_electron_masses": 0.307, "unscreened_plasma_energy_eV": 1.41}, "undoped_with_rigid_bands": {"fermi_level_above_the_conduction_edge_eV": 1.173, "absorption_edge's_rise_eV": 1.275, "optical_mass_in_electron_masses": 0.307, "optical_mass_by_axis": {"across c": 0.317, "along c": 0.288}, "unscreened_plasma_energy_eV": 1.41, "states_at_the_fermi_level_per_eV_cm3": 9.7e+20}}, "band_at_the_fermi_surface": {"slope_over_the_undoped_band's": 1.0, "with_only_the_seven_nearest_put_down_to_the_array": 0.99, "with_the_array's_own_slowing": 0.99, "weight_kept_percent": 97, "on_the_dopant_percent": 0.7, "mostly_in_its_shell": "p", "on_the_replaced_atom_when_undoped_percent": 0.9}, "scattering_potential_for_electrons_eV_ang3": 56.0}, "LAK, a meta-GGA made for gaps and bonding": {"k_mesh": "3×3×3, through Γ", "spin": "It was run without spin.", "outcome": "Each dopant gives 1 free electron to the host's conduction band, or 4.5×10²⁰ cm⁻³.", "undoped_gap_eV": 0.345, "gap_change_eV": 0.007, "conduction_edge": {"shift_eV": 0.002, "weight_kept_percent": 98, "on_the_dopant_percent": 0.5}, "valence_edge": {"shift_eV": -0.005, "weight_kept_percent": 97, "on_the_dopant_percent": 1.3}, "free_electrons": {"with_the_dopant": {"fermi_level_above_the_conduction_edge_eV": 1.171, "fermi_level_above_the_valence_edge_eV": 1.522, "absorption_edge's_rise_eV": 1.274, "optical_mass_in_electron_masses": 0.326, "unscreened_plasma_energy_eV": 1.37}, "undoped_in_a_uniform_background": {"gap_change_eV": -0.009, "fermi_level_above_the_conduction_edge_eV": 1.181, "absorption_edge's_rise_eV": 1.269, "optical_mass_in_electron_masses": 0.324, "unscreened_plasma_energy_eV": 1.38}, "undoped_with_rigid_bands": {"fermi_level_above_the_conduction_edge_eV": 1.178, "absorption_edge's_rise_eV": 1.274, "optical_mass_in_electron_masses": 0.324, "optical_mass_by_axis": {"across c": 0.334, "along c": 0.307}, "unscreened_plasma_energy_eV": 1.38, "states_at_the_fermi_level_per_eV_cm3": 1e+21}}, "band_at_the_fermi_surface": {"slope_over_the_undoped_band's": 1.0, "with_only_the_seven_nearest_put_down_to_the_array": 1.0, "with_the_array's_own_slowing": 0.99, "weight_kept_percent": 97, "on_the_dopant_percent": 0.7, "mostly_in_its_shell": "p", "on_the_replaced_atom_when_undoped_percent": 0.8}, "scattering_potential_for_electrons_eV_ang3": 43.0}, "no_result": {"HSE06": "It wasn't run in this cell."}, "agreement": "The methods agree on the number of free carriers. At the undoped lattice the gap narrows in TASK, and changes by no more than 0.01 eV in LAK. Against the rigid bands', the optical mass changes by no more than 8% in r²SCAN, TASK and LAK."}, "run_times": ["PBEsol relaxation of a doped cell in VASP, 6 runs (72 atoms): 541 to 781 s each on 8 vCPUs (AMD EPYC).", "r²SCAN relaxation of a doped cell in VASP, 3 runs (72 to 144 atoms): 3,729 to 13,901 s each on 32 vCPUs (AMD EPYC).", "r²SCAN bands of the doped cell in VASP (144 atoms): 5,155 s on 32 vCPUs (AMD EPYC).", "r²SCAN bands of the undoped cell in VASP (144 atoms): 5,051 s on 32 vCPUs (Intel Xeon).", "r²SCAN bands of the undoped cell with carriers in a uniform background in VASP (144 atoms): 3,722 s on 32 vCPUs (AMD EPYC).", "TASK bands of the doped cell in VASP (144 atoms): 4,982 s on 32 vCPUs (AMD EPYC).", "TASK bands of the undoped cell in VASP (144 atoms): 4,731 s on 32 vCPUs (AMD EPYC).", "TASK bands of the undoped cell with carriers in a uniform background in VASP (144 atoms): 4,685 s on 32 vCPUs (AMD EPYC).", "LAK bands of the doped cell in VASP (144 atoms): 4,101 s on 32 vCPUs (AMD EPYC).", "LAK bands of the undoped cell in VASP (144 atoms): 4,636 s on 32 vCPUs (AMD EPYC).", "LAK bands of the undoped cell with carriers in a uniform background in VASP (144 atoms): 4,117 s on 32 vCPUs (Intel Xeon).", "r²SCAN stress of the doped cell in VASP (144 atoms): 8,023 s on 32 vCPUs (AMD EPYC).", "r²SCAN stress of the undoped cell in VASP (144 atoms): 5,098 s on 32 vCPUs (AMD EPYC)."]}